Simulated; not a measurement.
{"formula": "SrMgGe", "space_group": "Pnma", "property": "point defect", "of": {"defect": "interstitial Mg"}, "method": {"name": "r²SCAN supercell at one k-point, searched from several starting structures in PBEsol, corrected for its size, and set against HSE06's band edges", "program": "VASP 6.6.1, with our DFT code for the band edges and the permittivity, and pydefect 0.10.1 for the correction", "known_error": "This sort of defect wasn't checked systematically, but donors' levels deeper than 0.1 eV were 0.4 eV from measured ones on average, and anion vacancies' 0.6 eV; formation energies were 0.5 eV off for Schottky and Frenkel pairs, nearly all in halides, and a like calculation of neutral oxygen vacancies was 0.8 eV off."}, "notes": ["Aligned by the mean electrostatic potential, HSE06's valence-band top lies 0.12 eV below r²SCAN's, and its conduction-band bottom 0.02 eV below r²SCAN's, whose gap is 0.30 eV with the supercell's settings. Unless it is said below, a deep level stays put while those edges move, so its depth changes by that edge's shift.", "Only its likeliest places were calculated, so a lower one may have been missed. Only the nearest neighbours are listed, so longer bonds may be left out.", "The remaining notes are on the crystal's structure and ground state.", "A real form can lie above another if it is made at high pressure or temperature. DFT can also misrank two forms, as r²SCAN puts rutile above anatase, and hcp Co above bcc."], "caution": "Some of these results are doubtful; see the notes after them.", "structure": {"cell": {"a": 7.842, "b": 4.605, "c": 8.567}, "sites": [["Sr", "4c", 0.0151, 0.25, 0.1834], ["Mg", "4c", 0.1413, 0.25, 0.5629], ["Ge", "4c", 0.2803, 0.25, 0.8914]], "relaxed_in": "r²SCAN", "starting_structure": "a calculated one from the Materials Project"}, "values": {"host_band_gap_eV": 0.39, "stable_charges": [2, 1, 0], "further_charges_may_be_stable": true, "transition_levels": [{"charges": "+2/+1", "above_valence_band_eV": 0.37, "below_conduction_band_eV": 0.02, "kind": "shallow donor"}, {"charges": "+1/0", "above_valence_band_eV": 0.39, "below_conduction_band_eV": 0.01, "kind": "shallow donor"}], "formation_energy_with_fermi_level_at_valence_band_top_eV": {"+2": 2.22, "+1": 2.59, "0": 2.97}, "formation_energy_with_fermi_level_in_mid_gap_eV": 2.61, "growth_for_these_energies": {"favours_the_defect": "most", "chemical_potentials_from_elements_at_0_K_eV": {"Mg": 0.0}, "in_equilibrium_with": ["elemental Mg"]}, "opposite_growth": {"chemical_potentials_from_elements_at_0_K_eV": {"Mg": -0.44}, "in_equilibrium_with": ["solid SrGe from the Materials Project"], "adds_to_formation_energy_eV": 0.44}}, "ground_state": {"method": "r²SCAN", "program": "our DFT code", "energy_above_hull_meV_per_atom": 11, "magnetic_order": "none"}, "notes_on_the_results": {"notes": ["Charges from +2 to 0 were calculated, in a supercell of 48 atoms whose images lie 11.6 Å apart. There, at one mean-value k-point, away from Γ, VASP relaxed six defect structures with PBEsol, and then, with r²SCAN, the best at each charge that the defect held. A relaxation stops, often at its first step in the second functional, once it is predicted to gain under 4 meV more in the first or 8 meV in the second, and that gain is counted. One that runs out of steps may have up to 50 meV left. The size correction (after Kumagai and Oba) uses a static permittivity of 23 to 31 by axis, from our DFT code's perturbation theory with r²SCAN. That functional gives this crystal a direct gap of only 0.32 eV, so the permittivity is a rough one, from a coarse k-mesh that avoids the points of high symmetry.", "The level (+2/+1) is shallow: no deeper state of its electron was found by a search that began in PBEsol, and a hydrogen-like model with a calculated band mass of 0.3 free-electron masses binds it by roughly 0.023 eV. The level (+1/0) is shallow: no deeper state of its electron was found by a search that began in PBEsol, and a hydrogen-like model with a calculated band mass of 0.3 free-electron masses binds it by under 0.01 eV.", "At a charge of +2, it has 1 Mg at 2.63 Å, 4 Ge at 2.65 to 3.09 Å and 3 Sr at 2.92 to 2.98 Å.", "No run was made at a negative charge, since the search stops where PBEsol shows no level of the defect's own for more electrons, so such a state isn't ruled out.", "The remaining notes are on the crystal's structure and ground state.", "The crystal lies 11 meV per atom above another structure of this formula, one built by analogy with a form of BaMgGe, in space group P4/nmm.", "In r²SCAN, a gap as narrow as this crystal's is often half the real one, or less."]}, "run_times": {"this_property": ["Our DFT code, r²SCAN single point (12 atoms, 45 k-points): 9 s on 4 vCPUs (AMD EPYC).", "Our DFT code, HSE06 single point with band energies (12 atoms, 54 k-points, bands at 4 k-points): 85 s on 16 vCPUs (AMD EPYC).", "Our DFT code, r²SCAN single point with band energies (12 atoms, 72 k-points, bands at 4 k-points): 10 s on 4 vCPUs (AMD EPYC).", "Our DFT code, r²SCAN DFPT permittivity and Born charges with their ground state (12 atoms, 45 k-points): 1.7 min on 16 vCPUs (AMD EPYC).", "Our DFT code, r²SCAN DFPT Γ-point phonons with their ground state (12 atoms, 45 k-points): 11 min on 16 vCPUs (AMD EPYC).", "pydefect, finite-size charge corrections, 5 runs: 2 to 4 s each on 4 vCPUs (Intel Xeon), summing to 15 s.", "Its runs, timed or not, include those on the perfect crystal, and any on an element, but not those behind its hull of competing phases."]}}